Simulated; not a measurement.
{"formula": "RbTi2(PO4)3", "space_group": "R-3c", "property": "formation and cohesive energy", "units": {"formation energy": "eV per atom", "cohesive energy": "eV per atom"}, "notes": ["The measured volume is a single paper's, mostly at room temperature, and other papers' can differ from it by 1 or 2%.", "These energies are for 0 K, without zero-point motion, and without spin–orbit coupling unless their method names it.", "The starting structure is a measured one from the Crystallography Open Database, with 36 atoms in the primitive cell.", "A method without structure_from relaxed the crystal itself. Its time sums all of its runs on this crystal, with any search of magnetic orders. A method with structure_from starts from that ground state, whose runs its time leaves out, and so does one with relaxed_again_from, which then relaxes the crystal by its own method. Runs on elements and free atoms, which many crystals share, are mostly left out too. Machines differ, so like runs' times can differ severalfold. K-points are counted before symmetry."], "calculated": {"the local density approximation": [{"method": "LDA", "program": "our DFT code", "notes": ["Its PAW files were made for PBE, and in tests two programs' LDA formation energies typically differed by 0.01 eV per atom, and by 0.02 in oxides."], "values": {"formation energy": -2.906}, "volume_above_measured_percent": -0.8, "vCPU_hours": 0.19, "longest_run": "Our DFT code, LDA single point (36 atoms, 108 k-points): 27 s on 4 vCPUs (AMD EPYC)", "notes_on_the_results": {"notes": ["Its formation energy is from bcc Rb (space group Im-3m), ω-Ti (space group P6/mmm; LDA puts this form 24 meV per atom lower than hcp Ti), black P (space group Cmce; measured enthalpies usually start from red P or else from white P, which lies higher) and O₂ molecules."]}}], "GGAs": [{"method": "BLYP", "program": "our DFT code", "values": {"formation energy": -2.602}, "volume_above_measured_percent": 6.9, "vCPU_hours": 0.22, "longest_run": "Our DFT code, BLYP single point (36 atoms, 108 k-points): 24 s on 4 vCPUs (AMD EPYC)"}, {"method": "PBE", "program": "our DFT code", "values": {"formation energy": -2.554}, "volume_above_measured_percent": 4.8, "vCPU_hours": 0.15, "longest_run": "Our DFT code, PBE single point (36 atoms, 108 k-points): 30 s on 4 vCPUs (AMD EPYC)"}, {"method": "PBEsol", "program": "our DFT code", "values": {"formation energy": -2.643}, "volume_above_measured_percent": 2.0, "vCPU_hours": 0.15, "longest_run": "Our DFT code, PBEsol single point (36 atoms, 108 k-points): 30 s on 4 vCPUs (AMD EPYC)", "notes_on_the_results": {"notes": ["Its formation energy is from bcc Rb (space group Im-3m), ω-Ti (space group P6/mmm; PBEsol puts this form 14 meV per atom lower than hcp Ti), black P (space group Cmce; measured enthalpies usually start from red P or else from white P, which lies higher) and O₂ molecules."]}}, {"method": "revPBE", "program": "our DFT code", "values": {"formation energy": -2.404}, "volume_above_measured_percent": 6.9, "vCPU_hours": 0.22, "longest_run": "Our DFT code, revPBE single point (36 atoms, 108 k-points): 29 s on 4 vCPUs (AMD EPYC)"}, {"method": "RPBE", "program": "our DFT code", "values": {"formation energy": -2.394}, "volume_above_measured_percent": 7.6, "vCPU_hours": 0.28, "longest_run": "Our DFT code, RPBE single point (36 atoms, 108 k-points): 25 s on 4 vCPUs (AMD EPYC)"}], "GGAs with dispersion forces": [{"method": "BEEF-vdW", "program": "VASP 6.6.1", "values": {"formation energy": -2.552}, "volume_above_measured_percent": 4.7}, {"method": "optB86b-vdW", "program": "VASP 6.6.1", "values": {"formation energy": -2.686}, "volume_above_measured_percent": 2.4, "notes_on_the_results": {"notes": ["Its formation energy is from bcc Rb (space group Im-3m), ω-Ti (space group P6/mmm; optB86b-vdW puts this form 11 meV per atom lower than hcp Ti), black P (space group Cmce; measured enthalpies usually start from red P or else from white P, which lies higher) and O₂ molecules."]}}, {"method": "optB88-vdW", "program": "VASP 6.6.1", "values": {"formation energy": -2.737}, "volume_above_measured_percent": 2.9}, {"method": "PBE+D3", "program": "our DFT code", "values": {"formation energy": -2.579}, "volume_above_measured_percent": 2.9, "vCPU_hours": 0.18, "longest_run": "Our DFT code, PBE+D3 single point (36 atoms, 108 k-points): 30 s on 4 vCPUs (AMD EPYC)", "notes_on_the_results": {"notes": ["Its formation energy is from bcc Rb (space group Im-3m), ω-Ti (space group P6/mmm; PBE+D3 puts this form 15 meV per atom lower than hcp Ti), black P (space group Cmce; measured enthalpies usually start from red P or else from white P, which lies higher) and O₂ molecules."]}}, {"method": "rev-vdW-DF2", "program": "VASP 6.6.1", "values": {"formation energy": -2.672}, "volume_above_measured_percent": 2.7, "notes_on_the_results": {"notes": ["Its formation energy is from bcc Rb (space group Im-3m), ω-Ti (space group P6/mmm; rev-vdW-DF2 puts this form 11 meV per atom lower than hcp Ti), black P (space group Cmce; measured enthalpies usually start from red P or else from white P, which lies higher) and O₂ molecules."]}}, {"method": "revPBE+D3", "program": "our DFT code", "values": {"formation energy": -2.454}, "volume_above_measured_percent": 2.9, "vCPU_hours": 0.15, "longest_run": "Our DFT code, revPBE+D3 single point (36 atoms, 108 k-points): 26 s on 4 vCPUs (AMD EPYC)", "notes_on_the_results": {"notes": ["Its formation energy is from bcc Rb (space group Im-3m), ω-Ti (space group P6/mmm; revPBE+D3 puts this form 19 meV per atom lower than hcp Ti), black P (space group Cmce; measured enthalpies usually start from red P or else from white P, which lies higher) and O₂ molecules."]}}, {"method": "rVV10", "program": "VASP 6.6.1", "values": {"formation energy": -2.663}, "volume_above_measured_percent": 4.4}, {"method": "vdW-DF-cx", "program": "VASP 6.6.1", "values": {"formation energy": -2.643}, "volume_above_measured_percent": 2.1, "notes_on_the_results": {"notes": ["Its formation energy is from bcc Rb (space group Im-3m), ω-Ti (space group P6/mmm; vdW-DF-cx puts this form 14 meV per atom lower than hcp Ti), black P (space group Cmce; measured enthalpies usually start from red P or else from white P, which lies higher) and O₂ molecules."]}}, {"method": "vdW-DF2", "program": "VASP 6.6.1", "values": {"formation energy": -2.695}, "volume_above_measured_percent": 7.0}, {"method": "vdW-DF3-opt2", "program": "VASP 6.6.1", "values": {"formation energy": -2.706}, "volume_above_measured_percent": 2.3, "notes_on_the_results": {"notes": ["Its formation energy is from bcc Rb (space group Im-3m), ω-Ti (space group P6/mmm; vdW-DF3-opt2 puts this form 12 meV per atom lower than hcp Ti), black P (space group Cmce; measured enthalpies usually start from red P or else from white P, which lies higher) and O₂ molecules."]}}], "meta-GGAs": [{"method": "LAK", "program": "VASP 6.6.1", "values": {"formation energy": -2.821}, "volume_above_measured_percent": 2.1, "notes_on_the_results": {"notes": ["Its formation energy is from bcc Rb (space group Im-3m), ω-Ti (space group P6/mmm, ferrimagnetic in LAK, unlike the real metal; LAK puts this form 16 meV per atom lower than hcp Ti), black P (space group Cmce; measured enthalpies usually start from red P or else from white P, which lies higher) and O₂ molecules."]}}, {"method": "MS2", "program": "VASP 6.6.1", "values": {"formation energy": -2.659}, "volume_above_measured_percent": 1.6}, {"method": "revTPSS", "program": "VASP 6.6.1", "notes": ["In our tests this functional took one or more elements, which it isn't run on, to energies that seem too low by over 0.1 eV per atom. A compound could do the same."], "values": {"formation energy": -2.581}, "volume_above_measured_percent": 3.4, "notes_on_the_results": {"notes": ["Its formation energy is from bcc Rb (space group Im-3m), ω-Ti (space group P6/mmm; revTPSS puts this form 11 meV per atom lower than hcp Ti), black P (space group Cmce; measured enthalpies usually start from red P or else from white P, which lies higher) and O₂ molecules."]}}, {"method": "r²SCAN", "program": "our DFT code", "values": {"formation energy": -2.789, "cohesive energy": 5.81}, "volume_above_measured_percent": 1.6, "vCPU_hours": 0.23, "longest_run": "Our DFT code, r²SCAN single point (36 atoms, 25 k-points, spin-polarised): 21 s on 4 vCPUs (AMD EPYC)", "notes_on_the_results": {"notes": ["Its formation energy is from bcc Rb (space group Im-3m), ω-Ti (space group P6/mmm, lower in r²SCAN than its usual form), black P (space group Cmce; measured enthalpies usually start from red P or else from white P, which lies higher) and O₂ molecules."]}}, {"method": "r²SCAN", "program": "VASP 6.6.1", "values": {"formation energy": -2.796, "cohesive energy": 5.79}, "volume_above_measured_percent": 1.5, "notes_on_the_results": {"notes": ["Its formation energy is from bcc Rb (space group Im-3m), ω-Ti (space group P6/mmm, lower in r²SCAN than its usual form), black P (space group Cmce; measured enthalpies usually start from red P or else from white P, which lies higher) and O₂ molecules."]}}, {"method": "r²SCAN+D3", "program": "our DFT code", "values": {"formation energy": -2.807}, "volume_above_measured_percent": 0.8, "vCPU_hours": 0.26, "longest_run": "Our DFT code, r²SCAN+D3 single point (36 atoms, 25 k-points, spin-polarised): 25 s on 4 vCPUs (AMD EPYC)", "notes_on_the_results": {"notes": ["Its formation energy is from bcc Rb (space group Im-3m), ω-Ti (space group P6/mmm; r²SCAN+D3 puts this form 22 meV per atom lower than hcp Ti), black P (space group Cmce; measured enthalpies usually start from red P or else from white P, which lies higher) and O₂ molecules."]}}, {"method": "r²SCAN+D4", "program": "our DFT code", "values": {"formation energy": -2.823}, "volume_above_measured_percent": 1.0, "vCPU_hours": 0.23, "longest_run": "Our DFT code, r²SCAN+D4 single point with band energies (36 atoms, 25 k-points, bands at 7 k-points): 20 s on 4 vCPUs (AMD EPYC)", "notes_on_the_results": {"notes": ["Its formation energy is from bcc Rb (space group Im-3m), ω-Ti (space group P6/mmm; r²SCAN+D4 puts this form 18 meV per atom lower than hcp Ti), black P (space group Cmce; measured enthalpies usually start from red P or else from white P, which lies higher) and O₂ molecules."]}}, {"method": "r²SCAN+rVV10", "program": "our DFT code", "values": {"formation energy": -2.829, "cohesive energy": 5.91}, "volume_above_measured_percent": 0.8, "vCPU_hours": 0.28, "longest_run": "Our DFT code, r²SCAN+rVV10 single point with band energies (36 atoms, 25 k-points, bands at 36 k-points): 23 s on 16 vCPUs (AMD EPYC)", "notes_on_the_results": {"notes": ["Its formation energy is from bcc Rb (space group Im-3m), ω-Ti (space group P6/mmm, lower in r²SCAN+rVV10 than its usual form), black P (space group Cmce; measured enthalpies usually start from red P or else from white P, which lies higher) and O₂ molecules."]}}], "hybrid functionals": [{"method": "B3LYP", "program": "our DFT code", "values": {}, "volume_above_measured_percent": 3.2, "vCPU_hours": 0.68, "longest_run": "Our DFT code, B3LYP relaxation (36 atoms, 2×2×2 k-mesh, 8 steps): 41 s on 16 vCPUs (AMD EPYC)"}, {"method": "HSE06", "program": "our DFT code", "values": {"formation energy": -2.699}, "volume_above_measured_percent": 1.3, "vCPU_hours": 0.6, "longest_run": "Our DFT code, HSE06 relaxation (36 atoms, 2×2×2 k-mesh, 7 steps): 38 s on 16 vCPUs (AMD EPYC)", "notes_on_the_results": {"notes": ["Its formation energy is from bcc Rb (space group Im-3m), ω-Ti (space group P6/mmm, ferrimagnetic in the lowest state that our search found in HSE06, unlike the real metal; HSE06 puts this form 38 meV per atom lower than hcp Ti), black P (space group Cmce; measured enthalpies usually start from red P or else from white P, which lies higher) and O₂ molecules."]}}, {"method": "HSE06+D3", "program": "our DFT code", "values": {"formation energy": -2.717}, "volume_above_measured_percent": -0.6, "vCPU_hours": 0.54, "longest_run": "Our DFT code, HSE06 single point with band energies (36 atoms, 16 k-points, bands at 3 k-points): 34 s on 16 vCPUs (AMD EPYC)", "notes_on_the_results": {"notes": ["Its formation energy is from bcc Rb (space group Im-3m), ω-Ti (space group P6/mmm, ferrimagnetic in the lowest state that our search found in HSE06+D3, unlike the real metal; HSE06+D3 puts this form 37 meV per atom lower than hcp Ti), black P (space group Cmce; measured enthalpies usually start from red P or else from white P, which lies higher) and O₂ molecules."]}}, {"method": "HSEsol", "program": "our DFT code", "values": {"formation energy": -2.784}, "volume_above_measured_percent": -0.6, "vCPU_hours": 1.8, "longest_run": "Our DFT code, HSEsol relaxation (36 atoms, 2×2×2 k-mesh, 8 steps): 4.3 min on 16 vCPUs (AMD EPYC)", "notes_on_the_results": {"notes": ["Its formation energy is from bcc Rb (space group Im-3m), ω-Ti (space group P6/mmm, ferrimagnetic in the lowest state that our search found in HSEsol, unlike the real metal; HSEsol puts this form 27 meV per atom lower than hcp Ti), black P (space group Cmce; measured enthalpies usually start from red P or else from white P, which lies higher) and O₂ molecules."]}}, {"method": "PBE0", "program": "our DFT code", "values": {}, "volume_above_measured_percent": 1.2, "vCPU_hours": 0.69, "longest_run": "Our DFT code, PBE0 relaxation (36 atoms, 2×2×2 k-mesh, 7 steps): 49 s on 16 vCPUs (AMD EPYC)", "notes_on_the_results": {"notes": ["Its formation energy is from bcc Rb (space group Im-3m), ω-Ti (space group P6/mmm; PBE0 puts this form 12 meV per atom lower than hcp Ti), black P (space group Cmce; measured enthalpies usually start from red P or else from white P, which lies higher) and O₂ molecules."]}}, {"method": "r²SCAN0", "program": "our DFT code", "values": {}, "volume_above_measured_percent": -0.5, "vCPU_hours": 0.61, "longest_run": "Our DFT code, r²SCAN0 relaxation (36 atoms, 2×2×2 k-mesh, 6 steps): 43 s on 16 vCPUs (AMD EPYC)", "notes_on_the_results": {"notes": ["Its formation energy is from bcc Rb (space group Im-3m), ω-Ti (space group P6/mmm; r²SCAN0 puts this form 25 meV per atom lower than hcp Ti), black P (space group Cmce; measured enthalpies usually start from red P or else from white P, which lies higher) and O₂ molecules."]}}, {"method": "r²SCANh", "program": "our DFT code", "values": {}, "volume_above_measured_percent": 0.7, "vCPU_hours": 0.54, "longest_run": "Our DFT code, r²SCANh single point with band energies (36 atoms, 16 k-points, bands at 4 k-points): 33 s on 16 vCPUs (AMD EPYC)"}]}, "without_a_value": [{"methods": ["SCAN in VASP"], "why": "Our set-up doesn't run it."}, {"methods": ["AM05 in VASP"], "why": "It ran, and gave no value of this that we count. Its report says: Elemental O couldn't be calculated in AM05, so there is no formation energy."}, {"methods": ["OFR2 in VASP"], "why": "Our set-up doesn't run it."}], "notes_on_the_results": {"notes_on_several_methods": [{"methods": ["BLYP", "PBE", "revPBE", "RPBE", "BEEF-vdW", "optB88-vdW", "rVV10", "vdW-DF2", "MS2", "B3LYP", "r²SCANh"], "note": "Its formation energy is from bcc Rb (space group Im-3m), hcp Ti (space group P6_3/mmc), black P (space group Cmce; measured enthalpies usually start from red P or else from white P, which lies higher) and O₂ molecules."}]}}